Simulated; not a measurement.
{"formula": "ScIrZn", "space_group": "Cmcm", "property": "optical response and colour of a metal", "method": {"name": "r²SCAN", "program": "dft", "known_error": "In our tests on 21 metals, its reflectance near 633 nm missed the measured one by 4 percentage points in the median, but by 19 to 28 in copper, TiN and AuAl₂, and in an earlier test by 38 in VN."}, "notes": ["The spectrum is that of independent particles, without local fields or spin–orbit coupling. The free electrons' damping isn't calculated, but taken as 0.1 eV. The transitions between bands are smeared by 0.1 eV, and their lifetimes, which would smooth peaks and dips, are left out.", "A reflectance is a flat surface's at normal incidence, and the colour is that of its mirror reflection in daylight. They and ε are means over polarisations. The film is free-standing and has that mean ε, and the sunlight is AM1.5G. The sphere is far smaller than the wavelength, and a value for a range is a mean over photon energy. The dip is the lowest clear local minimum from 390 to 750 nm, and its place is only rough.", "The lowest plasmon is taken as the first energy at which ε₁ rises through zero with an ε₂ under 2, or under 5 if that zero is sharp. The strongest peak of energy loss can lie far higher. Over 8 eV ε₁ often grazes zero, so the plasmon can be many eV wide, and another zero could have counted. Its energy hasn't been tested against measurement."], "structure": {"cell": {"a": 4.128, "b": 9.208, "c": 5.277}, "sites": [["Sc", "4c", 0, 0.2857, 0.25], ["Ir", "4c", 0, 0.59, 0.25], ["Zn", "4a", 0, 0, 0]], "relaxed_in": "r²SCAN", "starting_structure": "a calculated one, made by putting other elements into a structure from the Materials Project or the Crystallography Open Database and relaxing it with the learned potential PET-OMat"}, "values": {"unscreened_plasma_energy_of_free_electrons_eV": 4.26, "least_unscreened_plasma_energy_over_polarisations_eV": 3.3, "polarisation_of_plasmon_and_onset": "along a", "lowest_plasmon_eV": 13.29, "interband_onset_eV": null, "reflectance_percent": {"450 nm": 40, "550 nm": 50, "633 nm": 55, "650 nm": 56}, "permittivity_at_633_nm": {"ε1": -1.7, "ε2": 15}, "dip_in_reflectance": {"wavelength_nm": 440, "reflectance_percent": 39}, "interband_ε2": {"0.5 eV": 85, "0.75 eV": 54, "1 eV": 28, "1.25 eV": 19, "1.5 eV": 18, "2 eV": 15, "3 eV": 14, "5 eV": 9.2}, "plasmonic_quality_−ε1/ε2_at_633_nm": 0.11, "colour_CIELAB": {"L*": 76, "a*": 1, "b*": 10, "C*": 10}, "sunlight_absorbed_by_an_opaque_piece_percent": 42, "daylight_through_a_10_nm_film_percent": 32, "width_of_hyperbolic_range_eV": 0.0, "absorption_of_a_small_sphere_in_water_um2_per_um3": {"400 to 700 nm": 17, "700 to 1350 nm": 5.1}, "mean_interband_ε2_from_800_to_2500_nm": 37}, "ground_state": {"method": "r²SCAN", "program": "dft", "energy_above_hull_meV_per_atom": 64, "magnetic_order": "none"}, "notes_on_the_results": {"notes": ["The free electrons' plasma energy is 4.26 eV (5.2 along a, 3.3 along b and 4.0 along c). The plasmon is given for light polarised along a, where the crystal conducts best. That polarisation's ε₁ first rises through zero at 2.58 eV, but with an ε₂ of 9.2 that is too damped to count as a plasmon. The lowest zero that is sharp, or has little loss, is the plasmon at 13.29 eV.", "Up to 8 eV, the mean ε₂ of the transitions between bands has a local peak of 16 at 3.3 eV. For light polarised along a, the ε₂ of the transitions between bands is already over 1 at 0.3 eV, the lowest energy that is looked at, so no onset is given. A clear window, in which it stays under 1 just above the plasmon, is looked for only where the plasmon lies under 5 eV.", "At 633 nm, by axis, ε is −8.4 + 9.4i along a, 4.1 + 14i along b and −0.84 + 22i along c. Depending on the polarisation, it reflects 65% along a, 44% along b and 56% along c, a contrast of 21 points.", "Between 0.5 and 5 eV, a small sphere of it in water absorbs with its most prominent peak at 2.68 eV, where its cross-section for each volume is 22 μm² per μm³ and ε is −0.68 + 9.6i for the polarisation that absorbs most. By 5 eV that cross-section has risen further, to 58. The sphere's plasmon needs ε₁ near −3.5 and a small ε₂.", "From 1.17 eV to 2.71 eV, ε₁ is negative for one polarisation and positive for another, and that is the widest of several such stretches. But to count as hyperbolic it has to be larger in size than ε₂ in both, and no such range is 0.05 eV wide. Within that stretch it comes nearest at 1.40 eV, where ε is −25 + 15i along a, 10 + 16i along b and 1.2 + 22i along c."]}, "run_times": {"this_property": ["r²SCAN single point with independent-particle optics (6 atoms, 600 k-points, 300-point k-mesh for the optics, 93 bands, k·p interpolation between the k-points): 86 s on 4 vCPUs (AMD EPYC)."]}}